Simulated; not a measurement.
{"formula": "SrSiO3", "space_group": "P2_1/c", "property": "point defect", "of": {"defect": "O vacancy", "site": ["O", "4e", 0.3979, 0.629, 0.5471]}, "method": {"name": "DD-RSH-CAM supercell at one k-point, with the atoms held where r²SCAN left them after a search in PBEsol, and corrected for its size", "program": "VASP 6.6.1, with our DFT code for the band gap and the permittivities, and pydefect 0.10.1 for the correction", "known_error": "Seven anion vacancies' levels were 0.2 eV from measured ones on average."}, "notes": ["Only the nearest neighbours are listed, so longer bonds may be left out.", "In our tests on nine oxides of Zn, Cd or main-group metals, DD-RSH-CAM's gap was always wider than the measured one, by 0.7 eV on average. So this gap may be too wide, and levels may lie nearer one edge or both than is given.", "The remaining notes are on the crystal's structure and ground state.", "The measured crystal that matches it was made under high pressure, and may be only metastable at normal pressure.", "A real form can lie above another if it is made at high pressure or temperature. DFT can also misrank two forms, as r²SCAN puts rutile above anatase, and hcp Co above bcc.", "The gap in r²SCAN is typically 20 to 30% too narrow, by our tests."], "caution": "Some of these results are doubtful; see the notes after them.", "structure": {"cell": {"a": 7.476, "b": 6.079, "c": 13.487, "beta": 117}, "sites": [["Sr", "4e", 0.2151, 0.0994, 0.1256], ["Sr", "4e", 0.2565, 0.5907, 0.3404], ["Si", "4e", 0.1586, 0.0881, 0.4081], ["Si", "4e", 0.4505, 0.6498, 0.1183], ["O", "4e", 0.0122, 0.6163, 0.8529], ["O", "4e", 0.0564, 0.176, 0.8997], ["O", "4e", 0.3072, 0.0898, 0.3441], ["O", "4e", 0.318, 0.0596, 0.5422], ["O", "4e", 0.3979, 0.629, 0.5471], ["O", "4e", 0.4333, 0.6737, 0.2312]], "relaxed_in": "r²SCAN", "starting_structure": "a measured one from the Crystallography Open Database"}, "values": {"host_band_gap_eV": 8.76, "stable_charges": [2, 0], "further_charges_may_be_stable": true, "transition_levels": [{"charges": "+2/0", "above_valence_band_eV": 5.2, "below_conduction_band_eV": 3.57}]}, "ground_state": {"method": "r²SCAN", "program": "our DFT code", "energy_above_hull_meV_per_atom": 26, "magnetic_order": "none"}, "notes_on_the_results": {"notes": ["Charges from +2 to 0 were calculated, in a supercell of 80 atoms whose images lie 9.6 Å apart. There, at one mean-value k-point, away from Γ, VASP relaxed eight defect structures with PBEsol, and then, with r²SCAN, the best at each charge that the defect held. A relaxation stops, often at its first step in the second functional, once it is predicted to gain under 4 meV more in the first or 8 meV in the second, and that gain is counted. One that runs out of steps may have up to 50 meV left. The size correction (after Kumagai and Oba) uses a static permittivity of 7.5 to 10.2 by axis. Of three sites it is on the one that is lowest at a charge of +2, by 0.82 and 2.00 eV in PBEsol. Its other charges were started only there, and on another site its levels may differ. Of the six sites that O has, only three were calculated.", "VASP then ran DD-RSH-CAM on three of the defect's structures and on the perfect cell, with the atoms held. Those are the states that were stable in r²SCAN or might become so, and the hybrid hasn't tested any other charge. The valence-band top is the perfect cell's highest level, moved by r²SCAN's step from its k-point to the true top, and the gap of 8.8 eV is DD-RSH-CAM's by our DFT code. DD-RSH-CAM's share of exact exchange falls from 100% at short range to 35% at long range, which is the inverse of the crystal's electronic permittivity, and is half way between at 0.3 Å.", "As the Fermi level rises through the gap, the defect's charge goes from +2 to 0. (+2/0) lies 5.20 eV above the valence-band top and 3.57 eV below the conduction-band bottom. It takes more than one electron at once (negative U), and there the charge +1 lies 0.49 eV higher. No negative state was found to be stable in the gap.", "Counting from the valence-band top, the study from r²SCAN's energies, in HSE06's gap of 6.5 eV, has (+2/0) at 3.55 eV. That puts (+2/0) 2.96 eV below HSE06's conduction-band bottom.", "At a charge of +2, one Si atom nearby moves 1.1 Å away from the site, and then has 4 O at 1.57 to 1.74 Å. At a charge of 0, its nearest Si (at first 1.59 Å away) moves about 0.25 Å inwards.", "At a charge of 0, DD-RSH-CAM leaves a force of 1.2 eV/Å, net of any in the perfect cell, on an atom, so that state might gain up to some tenths of an eV by relaxing.", "No run was made at a negative charge, since the search stops where PBEsol shows no level of the defect's own for more electrons, so such a state isn't ruled out.", "The remaining notes are on the crystal's structure and ground state.", "The crystal lies 26 meV per atom above another structure of this formula, a measured one (COD 2006166) in space group C2/c."]}, "run_times": {"this_property": ["Our DFT code, r²SCAN DFPT permittivity and Born charges with their ground state (40 atoms, 18 k-points, further k-points of its own for the field's response): 40 s on 16 vCPUs (AMD EPYC).", "Our DFT code, RPA@r²SCAN dielectric matrix at one q-point with its ground state (40 atoms, 2 k-points, 2,278 empty bands, 100 eV screening cutoff): 3.0 min on 16 vCPUs (Intel Xeon).", "Our DFT code, DD-RSH-CAM single point (40 atoms, 12 k-points): 4.3 min on 16 vCPUs (Intel Xeon).", "Our DFT code, DD-RSH-CAM's screened stand-in single point with band energies (40 atoms, 12 k-points, bands at 1 k-point): 1.8 min on 16 vCPUs (AMD EPYC).", "Our DFT code, r²SCAN single point (40 atoms, 18 k-points): 12 s on 4 vCPUs (AMD EPYC 9R45).", "Our DFT code, HSE06 single point with band energies (40 atoms, 12 k-points, bands at 1 k-point): 93 s on 16 vCPUs (Intel Xeon).", "Our DFT code, r²SCAN single point with band energies (40 atoms, 36 k-points, bands at 4 k-points): 27 s on 4 vCPUs (Intel Xeon 6975P-C).", "Our DFT code, r²SCAN DFPT Γ-point phonons, permittivity and Born charges with their ground state (40 atoms, 18 k-points, further k-points of its own for the field's response): 2.2 min on 16 vCPUs (AMD EPYC).", "pydefect, finite-size charge corrections, 10 runs: 2 to 4 s each on 4 vCPUs, summing to 27 s.", "Its runs, timed or not, include those on the perfect crystal, and the semilocal search for the defect's structures."]}}